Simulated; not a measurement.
{"series": "A molecule breaks one of a surface atom's bonds (the etchant: HF; the proton's relay: none; the surface: Si(111), with one H on each top Si atom; the site: 1; the bond: to *Si (a back bond); the atom's bonds to the solid: 1; the added atom: Ge)", "what_changes": "the atom's end groups", "about": "These values are gathered from the members' own records, and the series may have further members that aren't given here. A pair of members is compared in the methods that have both. The methods disagree on it if two put it in opposite orders, each by more than any stated margin, and it's otherwise too close to tell if one is within that margin. Signs are counted likewise. A percentage is null where the mean size is within the margin. Agreement between methods doesn't show that they're right.", "quantities": [{"quantity": "the barrier from the lowest earlier minimum on the surface to the saddle, in eV", "methods_and_checks": ["Plane-wave PAW DFT on slabs in the DFT code, with no zero-point terms. A learned potential proposed the structures, r²SCAN+rVV10 converged them, and any other method is a single point on those. Where 17 saddles from the same search were set against experiments, mostly for small molecules on silicon and metals, r²SCAN+rVV10's energy from the gas was off by 0.38 eV on average (70% of their mean size), and too low in 16. Against seven measured activation energies of eliminations from silanes, halodisilanes and germanes in the gas, r²SCAN+rVV10 with zero-point terms was off by 0.18 eV on average (8%), and missed our mark on the changes between like reactions (0.28 eV off, or about 100% of their mean size). On those molecules ωB97M-V (7%) and CCSD(T) (5%) met our marks. The highest step of one atom's removal didn't predict the measured activation energies of eight whole etches of Si and SiO₂, and missed our mark. Three of those, all by halogens or their atoms, had a stage for which no path to a stable product was found, and the other five were off by 0.8 eV on average (about 80%). RPBE has no dispersion term, so can put a state that dispersion binds, as it does a large adsorbed molecule, far too high. The methods' agreement is therefore also counted without it. A value “on a cluster” is a hybrid's on the slab, corrected to the named method on a cluster that is cut from it, and so isn't independent of that hybrid's."], "members": [{"member": "Br₃", "note": "Its own record lists a doubt.", "r²SCAN+rVV10": 2.31, "CCSD(T) on a cluster": 2.79, "HSE06-D3(BJ)": 2.59, "rev-vdW-DF2": 2.24, "RPBE": 2.31, "ωB97M-V on a cluster": 2.67}, {"member": "Cl₃", "r²SCAN+rVV10": 2.27, "CCSD(T) on a cluster": 2.74, "HSE06-D3(BJ)": 2.53, "rev-vdW-DF2": 2.23, "RPBE": 2.32, "ωB97M-V": 2.62}, {"member": "H(OH)₂", "r²SCAN+rVV10": 1.89, "CCSD(T) on a cluster": 2.22, "HSE06-D3(BJ)": 2.09, "rev-vdW-DF2": 1.83, "RPBE": 1.92, "ωB97M-V": 2.11}, {"member": "H₂(OH)", "r²SCAN+rVV10": 1.95, "CCSD(T) on a cluster": 2.29, "HSE06-D3(BJ)": 2.12, "rev-vdW-DF2": 1.89, "RPBE": 1.94, "ωB97M-V": 2.16}, {"member": "H₂F", "r²SCAN+rVV10": 1.76, "CCSD(T) on a cluster": 2.15, "HSE06-D3(BJ)": 1.99, "rev-vdW-DF2": 1.71, "RPBE": 1.89, "ωB97M-V": 2.01}, {"member": "H₃", "r²SCAN+rVV10": 1.86, "CCSD(T) on a cluster": 2.23, "HSE06-D3(BJ)": 2.03, "rev-vdW-DF2": 1.78, "RPBE": 1.9, "ωB97M-V": 2.07}, {"member": "I₃", "r²SCAN+rVV10": 2.3, "CCSD(T) on a cluster": 2.82, "HSE06-D3(BJ)": 2.62, "rev-vdW-DF2": 2.19, "RPBE": 2.18, "ωB97M-V on a cluster": 2.71}], "agreement": {"margin": 0.03, "all methods but CCSD(T) on a cluster and RPBE and ωB97M-V on a cluster": {"on_each_member's_sign": {"agree": 7, "disagree": 0}, "on_each_pair's_order": {"agree": 16, "disagree": 1, "too_close_to_tell": 4}}, "all methods": {"on_each_member's_sign": {"agree": 7, "disagree": 0}, "on_each_pair's_order": {"agree": 14, "disagree": 2, "too_close_to_tell": 5}}, "HSE06-D3(BJ) against r²SCAN+rVV10": {"on_each_member's_sign": {"agree": 7, "disagree": 0}, "on_each_pair's_order": {"agree": 17, "disagree": 0, "too_close_to_tell": 4}, "mean_difference": 0.233, "mean_absolute_difference_as_percent_of_the_mean_size": 11.4, "mean_absolute_difference_in_changes_between_members_as_percent_of_their_mean_size": 25.1}, "rev-vdW-DF2 against r²SCAN+rVV10": {"on_each_member's_sign": {"agree": 7, "disagree": 0}, "on_each_pair's_order": {"agree": 17, "disagree": 0, "too_close_to_tell": 4}, "mean_difference": -0.0671, "mean_absolute_difference_as_percent_of_the_mean_size": 3.3, "mean_absolute_difference_in_changes_between_members_as_percent_of_their_mean_size": 9.6}, "ωB97M-V against r²SCAN+rVV10": {"on_each_member's_sign": {"agree": 5, "disagree": 0}, "on_each_pair's_order": {"agree": 9, "disagree": 0, "too_close_to_tell": 1}, "mean_difference": 0.248, "mean_absolute_difference_as_percent_of_the_mean_size": 12.7, "mean_absolute_difference_in_changes_between_members_as_percent_of_their_mean_size": 28.8}, "CCSD(T) on a cluster against r²SCAN+rVV10": {"on_each_member's_sign": {"agree": 7, "disagree": 0}, "on_each_pair's_order": {"agree": 18, "disagree": 0, "too_close_to_tell": 3}, "mean_difference": 0.414, "mean_absolute_difference_as_percent_of_the_mean_size": 20.2, "mean_absolute_difference_in_changes_between_members_as_percent_of_their_mean_size": 32.6}, "RPBE against r²SCAN+rVV10": {"on_each_member's_sign": {"agree": 7, "disagree": 0}, "on_each_pair's_order": {"agree": 14, "disagree": 0, "too_close_to_tell": 7}, "mean_difference": 0.0171, "mean_absolute_difference_as_percent_of_the_mean_size": 2.6, "mean_absolute_difference_in_changes_between_members_as_percent_of_their_mean_size": 31.3}, "ωB97M-V on a cluster against r²SCAN+rVV10": {"on_each_member's_sign": {"agree": 2, "disagree": 0}, "on_each_pair's_order": {"agree": 0, "disagree": 0, "too_close_to_tell": 1}, "mean_difference": 0.385, "mean_absolute_difference_as_percent_of_the_mean_size": 16.7, "mean_absolute_difference_in_changes_between_members_as_percent_of_their_mean_size": null}}}, {"quantity": "the largest rise on the whole way from the reactants to the products, any desorption included, in eV", "methods_and_checks": ["Plane-wave PAW DFT on slabs in the DFT code, with no zero-point terms. A learned potential proposed the structures, r²SCAN+rVV10 converged them, and any other method is a single point on those. Where 17 saddles from the same search were set against experiments, mostly for small molecules on silicon and metals, r²SCAN+rVV10's energy from the gas was off by 0.38 eV on average (70% of their mean size), and too low in 16. Against seven measured activation energies of eliminations from silanes, halodisilanes and germanes in the gas, r²SCAN+rVV10 with zero-point terms was off by 0.18 eV on average (8%), and missed our mark on the changes between like reactions (0.28 eV off, or about 100% of their mean size). On those molecules ωB97M-V (7%) and CCSD(T) (5%) met our marks. The highest step of one atom's removal didn't predict the measured activation energies of eight whole etches of Si and SiO₂, and missed our mark. Three of those, all by halogens or their atoms, had a stage for which no path to a stable product was found, and the other five were off by 0.8 eV on average (about 80%). RPBE has no dispersion term, so can put a state that dispersion binds, as it does a large adsorbed molecule, far too high. The methods' agreement is therefore also counted without it. A value “on a cluster” is a hybrid's on the slab, corrected to the named method on a cluster that is cut from it, and so isn't independent of that hybrid's."], "members": [{"member": "Br₃", "note": "Its own record lists a doubt.", "r²SCAN+rVV10": 2.31, "CCSD(T) on a cluster": 2.79, "HSE06-D3(BJ)": 2.59, "rev-vdW-DF2": 2.24, "RPBE": 2.31, "ωB97M-V on a cluster": 2.67}, {"member": "Cl₃", "r²SCAN+rVV10": 2.27, "CCSD(T) on a cluster": 2.74, "HSE06-D3(BJ)": 2.53, "rev-vdW-DF2": 2.23, "RPBE": 2.32, "ωB97M-V": 2.62}, {"member": "H(OH)₂", "r²SCAN+rVV10": 1.89, "CCSD(T) on a cluster": 2.22, "HSE06-D3(BJ)": 2.09, "rev-vdW-DF2": 1.83, "RPBE": 1.92, "ωB97M-V": 2.11}, {"member": "H₂(OH)", "r²SCAN+rVV10": 1.95, "CCSD(T) on a cluster": 2.29, "HSE06-D3(BJ)": 2.12, "rev-vdW-DF2": 1.89, "RPBE": 1.94, "ωB97M-V": 2.16}, {"member": "H₂F", "r²SCAN+rVV10": 1.76, "CCSD(T) on a cluster": 2.15, "HSE06-D3(BJ)": 1.99, "rev-vdW-DF2": 1.71, "RPBE": 1.89, "ωB97M-V": 2.01}, {"member": "H₃", "r²SCAN+rVV10": 1.86, "CCSD(T) on a cluster": 2.23, "HSE06-D3(BJ)": 2.03, "rev-vdW-DF2": 1.78, "RPBE": 1.9, "ωB97M-V": 2.07}, {"member": "I₃", "r²SCAN+rVV10": 2.3, "CCSD(T) on a cluster": 2.82, "HSE06-D3(BJ)": 2.62, "rev-vdW-DF2": 2.19, "RPBE": 2.18, "ωB97M-V on a cluster": 2.71}], "agreement": {"margin": 0.03, "all methods but CCSD(T) on a cluster and RPBE and ωB97M-V on a cluster": {"on_each_member's_sign": {"agree": 7, "disagree": 0}, "on_each_pair's_order": {"agree": 16, "disagree": 1, "too_close_to_tell": 4}}, "all methods": {"on_each_member's_sign": {"agree": 7, "disagree": 0}, "on_each_pair's_order": {"agree": 14, "disagree": 2, "too_close_to_tell": 5}}, "HSE06-D3(BJ) against r²SCAN+rVV10": {"on_each_member's_sign": {"agree": 7, "disagree": 0}, "on_each_pair's_order": {"agree": 17, "disagree": 0, "too_close_to_tell": 4}, "mean_difference": 0.233, "mean_absolute_difference_as_percent_of_the_mean_size": 11.4, "mean_absolute_difference_in_changes_between_members_as_percent_of_their_mean_size": 25.1}, "rev-vdW-DF2 against r²SCAN+rVV10": {"on_each_member's_sign": {"agree": 7, "disagree": 0}, "on_each_pair's_order": {"agree": 17, "disagree": 0, "too_close_to_tell": 4}, "mean_difference": -0.0671, "mean_absolute_difference_as_percent_of_the_mean_size": 3.3, "mean_absolute_difference_in_changes_between_members_as_percent_of_their_mean_size": 9.6}, "ωB97M-V against r²SCAN+rVV10": {"on_each_member's_sign": {"agree": 5, "disagree": 0}, "on_each_pair's_order": {"agree": 9, "disagree": 0, "too_close_to_tell": 1}, "mean_difference": 0.248, "mean_absolute_difference_as_percent_of_the_mean_size": 12.7, "mean_absolute_difference_in_changes_between_members_as_percent_of_their_mean_size": 28.8}, "CCSD(T) on a cluster against r²SCAN+rVV10": {"on_each_member's_sign": {"agree": 7, "disagree": 0}, "on_each_pair's_order": {"agree": 18, "disagree": 0, "too_close_to_tell": 3}, "mean_difference": 0.414, "mean_absolute_difference_as_percent_of_the_mean_size": 20.2, "mean_absolute_difference_in_changes_between_members_as_percent_of_their_mean_size": 32.6}, "RPBE against r²SCAN+rVV10": {"on_each_member's_sign": {"agree": 7, "disagree": 0}, "on_each_pair's_order": {"agree": 14, "disagree": 0, "too_close_to_tell": 7}, "mean_difference": 0.0171, "mean_absolute_difference_as_percent_of_the_mean_size": 2.6, "mean_absolute_difference_in_changes_between_members_as_percent_of_their_mean_size": 31.3}, "ωB97M-V on a cluster against r²SCAN+rVV10": {"on_each_member's_sign": {"agree": 2, "disagree": 0}, "on_each_pair's_order": {"agree": 0, "disagree": 0, "too_close_to_tell": 1}, "mean_difference": 0.385, "mean_absolute_difference_as_percent_of_the_mean_size": 16.7, "mean_absolute_difference_in_changes_between_members_as_percent_of_their_mean_size": null}}}, {"quantity": "the saddle's energy from the gas, in eV", "methods_and_checks": ["Plane-wave PAW DFT on slabs in the DFT code, with no zero-point terms. A learned potential proposed the structures, r²SCAN+rVV10 converged them, and any other method is a single point on those. Where 17 saddles from the same search were set against experiments, mostly for small molecules on silicon and metals, r²SCAN+rVV10's energy from the gas was off by 0.38 eV on average (70% of their mean size), and too low in 16. Against seven measured activation energies of eliminations from silanes, halodisilanes and germanes in the gas, r²SCAN+rVV10 with zero-point terms was off by 0.18 eV on average (8%), and missed our mark on the changes between like reactions (0.28 eV off, or about 100% of their mean size). On those molecules ωB97M-V (7%) and CCSD(T) (5%) met our marks. The highest step of one atom's removal didn't predict the measured activation energies of eight whole etches of Si and SiO₂, and missed our mark. Three of those, all by halogens or their atoms, had a stage for which no path to a stable product was found, and the other five were off by 0.8 eV on average (about 80%). RPBE has no dispersion term, so can put a state that dispersion binds, as it does a large adsorbed molecule, far too high. The methods' agreement is therefore also counted without it. A value “on a cluster” is a hybrid's on the slab, corrected to the named method on a cluster that is cut from it, and so isn't independent of that hybrid's."], "members": [{"member": "Br₃", "note": "Its own record lists a doubt.", "r²SCAN+rVV10": 2.04, "CCSD(T) on a cluster": 2.59, "HSE06-D3(BJ)": 2.36, "rev-vdW-DF2": 2.0, "RPBE": 2.26, "ωB97M-V on a cluster": 2.45}, {"member": "Cl₃", "r²SCAN+rVV10": 2.0, "CCSD(T) on a cluster": 2.52, "HSE06-D3(BJ)": 2.31, "rev-vdW-DF2": 1.99, "RPBE": 2.27, "ωB97M-V": 2.39}, {"member": "H(OH)₂", "r²SCAN+rVV10": 1.31, "CCSD(T) on a cluster": 1.76, "HSE06-D3(BJ)": 1.58, "rev-vdW-DF2": 1.32, "RPBE": 1.67, "ωB97M-V": 1.62}, {"member": "H₂(OH)", "r²SCAN+rVV10": 1.39, "CCSD(T) on a cluster": 1.8, "HSE06-D3(BJ)": 1.6, "rev-vdW-DF2": 1.36, "RPBE": 1.65, "ωB97M-V": 1.64}, {"member": "H₂F", "r²SCAN+rVV10": 1.34, "CCSD(T) on a cluster": 1.77, "HSE06-D3(BJ)": 1.6, "rev-vdW-DF2": 1.33, "RPBE": 1.71, "ωB97M-V": 1.61}, {"member": "H₃", "r²SCAN+rVV10": 1.7, "CCSD(T) on a cluster": 2.11, "HSE06-D3(BJ)": 1.88, "rev-vdW-DF2": 1.63, "RPBE": 1.91, "ωB97M-V": 1.94}, {"member": "I₃", "r²SCAN+rVV10": 2.03, "CCSD(T) on a cluster": 2.63, "HSE06-D3(BJ)": 2.39, "rev-vdW-DF2": 1.95, "RPBE": 2.13, "ωB97M-V on a cluster": 2.5}], "agreement": {"margin": 0.03, "all methods but CCSD(T) on a cluster and RPBE and ωB97M-V on a cluster": {"on_each_member's_sign": {"agree": 7, "disagree": 0}, "on_each_pair's_order": {"agree": 15, "disagree": 1, "too_close_to_tell": 5}}, "all methods": {"on_each_member's_sign": {"agree": 7, "disagree": 0}, "on_each_pair's_order": {"agree": 15, "disagree": 3, "too_close_to_tell": 3}}, "HSE06-D3(BJ) against r²SCAN+rVV10": {"on_each_member's_sign": {"agree": 7, "disagree": 0}, "on_each_pair's_order": {"agree": 16, "disagree": 0, "too_close_to_tell": 5}, "mean_difference": 0.273, "mean_absolute_difference_as_percent_of_the_mean_size": 16.2, "mean_absolute_difference_in_changes_between_members_as_percent_of_their_mean_size": 19.4}, "rev-vdW-DF2 against r²SCAN+rVV10": {"on_each_member's_sign": {"agree": 7, "disagree": 0}, "on_each_pair's_order": {"agree": 16, "disagree": 0, "too_close_to_tell": 5}, "mean_difference": -0.0329, "mean_absolute_difference_as_percent_of_the_mean_size": 2.1, "mean_absolute_difference_in_changes_between_members_as_percent_of_their_mean_size": 10.0}, "ωB97M-V against r²SCAN+rVV10": {"on_each_member's_sign": {"agree": 5, "disagree": 0}, "on_each_pair's_order": {"agree": 7, "disagree": 0, "too_close_to_tell": 3}, "mean_difference": 0.292, "mean_absolute_difference_as_percent_of_the_mean_size": 18.9, "mean_absolute_difference_in_changes_between_members_as_percent_of_their_mean_size": 20.7}, "CCSD(T) on a cluster against r²SCAN+rVV10": {"on_each_member's_sign": {"agree": 7, "disagree": 0}, "on_each_pair's_order": {"agree": 17, "disagree": 0, "too_close_to_tell": 4}, "mean_difference": 0.481, "mean_absolute_difference_as_percent_of_the_mean_size": 28.5, "mean_absolute_difference_in_changes_between_members_as_percent_of_their_mean_size": 22.5}, "RPBE against r²SCAN+rVV10": {"on_each_member's_sign": {"agree": 7, "disagree": 0}, "on_each_pair's_order": {"agree": 15, "disagree": 1, "too_close_to_tell": 5}, "mean_difference": 0.256, "mean_absolute_difference_as_percent_of_the_mean_size": 15.2, "mean_absolute_difference_in_changes_between_members_as_percent_of_their_mean_size": 27.8}, "ωB97M-V on a cluster against r²SCAN+rVV10": {"on_each_member's_sign": {"agree": 2, "disagree": 0}, "on_each_pair's_order": {"agree": 0, "disagree": 0, "too_close_to_tell": 1}, "mean_difference": 0.44, "mean_absolute_difference_as_percent_of_the_mean_size": 21.6, "mean_absolute_difference_in_changes_between_members_as_percent_of_their_mean_size": null}}}, {"quantity": "the adsorption energy, in eV", "methods_and_checks": ["Plane-wave PAW DFT on slabs in the DFT code, with no zero-point terms. A learned potential proposed the structures, r²SCAN+rVV10 converged them, and any other method is a single point on those. Where 17 saddles from the same search were set against experiments, mostly for small molecules on silicon and metals, r²SCAN+rVV10's energy from the gas was off by 0.38 eV on average (70% of their mean size), and too low in 16. Against seven measured activation energies of eliminations from silanes, halodisilanes and germanes in the gas, r²SCAN+rVV10 with zero-point terms was off by 0.18 eV on average (8%), and missed our mark on the changes between like reactions (0.28 eV off, or about 100% of their mean size). On those molecules ωB97M-V (7%) and CCSD(T) (5%) met our marks. The highest step of one atom's removal didn't predict the measured activation energies of eight whole etches of Si and SiO₂, and missed our mark. Three of those, all by halogens or their atoms, had a stage for which no path to a stable product was found, and the other five were off by 0.8 eV on average (about 80%). RPBE has no dispersion term, so can put a state that dispersion binds, as it does a large adsorbed molecule, far too high. The methods' agreement is therefore also counted without it. A value “on a cluster” is a hybrid's on the slab, corrected to the named method on a cluster that is cut from it, and so isn't independent of that hybrid's."], "members": [{"member": "Br₃", "note": "Its own record lists a doubt.", "r²SCAN+rVV10": -0.27, "CCSD(T) on a cluster": -0.2, "HSE06-D3(BJ)": -0.23, "rev-vdW-DF2": -0.24, "RPBE": -0.05, "ωB97M-V on a cluster": -0.22}, {"member": "Cl₃", "r²SCAN+rVV10": -0.27, "CCSD(T) on a cluster": -0.21, "HSE06-D3(BJ)": -0.22, "rev-vdW-DF2": -0.24, "RPBE": -0.05, "ωB97M-V": -0.24}, {"member": "H(OH)₂", "r²SCAN+rVV10": -0.57, "CCSD(T) on a cluster": -0.45, "HSE06-D3(BJ)": -0.51, "rev-vdW-DF2": -0.51, "RPBE": -0.25, "ωB97M-V": -0.49}, {"member": "H₂(OH)", "r²SCAN+rVV10": -0.56, "CCSD(T) on a cluster": -0.49, "HSE06-D3(BJ)": -0.52, "rev-vdW-DF2": -0.52, "RPBE": -0.29, "ωB97M-V": -0.52}, {"member": "H₂F", "r²SCAN+rVV10": -0.42, "CCSD(T) on a cluster": -0.38, "HSE06-D3(BJ)": -0.38, "rev-vdW-DF2": -0.38, "RPBE": -0.17, "ωB97M-V": -0.4}, {"member": "H₃", "r²SCAN+rVV10": -0.16, "CCSD(T) on a cluster": -0.12, "HSE06-D3(BJ)": -0.15, "rev-vdW-DF2": -0.15, "RPBE": 0.01, "ωB97M-V": -0.13}, {"member": "I₃", "r²SCAN+rVV10": -0.27, "CCSD(T) on a cluster": -0.19, "HSE06-D3(BJ)": -0.23, "rev-vdW-DF2": -0.24, "RPBE": -0.05, "ωB97M-V on a cluster": -0.21}], "agreement": {"margin": 0.03, "all methods but CCSD(T) on a cluster and RPBE and ωB97M-V on a cluster": {"on_each_member's_sign": {"agree": 7, "disagree": 0}, "on_each_pair's_order": {"agree": 17, "disagree": 0, "too_close_to_tell": 4}}, "all methods": {"on_each_member's_sign": {"agree": 6, "disagree": 0, "too_close_to_tell": 1}, "on_each_pair's_order": {"agree": 17, "disagree": 0, "too_close_to_tell": 4}}, "HSE06-D3(BJ) against r²SCAN+rVV10": {"on_each_member's_sign": {"agree": 7, "disagree": 0}, "on_each_pair's_order": {"agree": 17, "disagree": 0, "too_close_to_tell": 4}, "mean_difference": 0.04, "mean_absolute_difference_as_percent_of_the_mean_size": 11.1, "mean_absolute_difference_in_changes_between_members_as_percent_of_their_mean_size": 8.7}, "rev-vdW-DF2 against r²SCAN+rVV10": {"on_each_member's_sign": {"agree": 7, "disagree": 0}, "on_each_pair's_order": {"agree": 17, "disagree": 0, "too_close_to_tell": 4}, "mean_difference": 0.0343, "mean_absolute_difference_as_percent_of_the_mean_size": 9.5, "mean_absolute_difference_in_changes_between_members_as_percent_of_their_mean_size": 9.2}, "ωB97M-V against r²SCAN+rVV10": {"on_each_member's_sign": {"agree": 5, "disagree": 0}, "on_each_pair's_order": {"agree": 9, "disagree": 0, "too_close_to_tell": 1}, "mean_difference": 0.04, "mean_absolute_difference_as_percent_of_the_mean_size": 10.1, "mean_absolute_difference_in_changes_between_members_as_percent_of_their_mean_size": 11.7}, "CCSD(T) on a cluster against r²SCAN+rVV10": {"on_each_member's_sign": {"agree": 7, "disagree": 0}, "on_each_pair's_order": {"agree": 17, "disagree": 0, "too_close_to_tell": 4}, "mean_difference": 0.0686, "mean_absolute_difference_as_percent_of_the_mean_size": 19.0, "mean_absolute_difference_in_changes_between_members_as_percent_of_their_mean_size": 16.8}, "RPBE against r²SCAN+rVV10": {"on_each_member's_sign": {"agree": 6, "disagree": 0, "too_close_to_tell": 1}, "on_each_pair's_order": {"agree": 17, "disagree": 0, "too_close_to_tell": 4}, "mean_difference": 0.239, "mean_absolute_difference_as_percent_of_the_mean_size": 66.3, "mean_absolute_difference_in_changes_between_members_as_percent_of_their_mean_size": 29.6}, "ωB97M-V on a cluster against r²SCAN+rVV10": {"on_each_member's_sign": {"agree": 2, "disagree": 0}, "on_each_pair's_order": {"agree": 0, "disagree": 0, "too_close_to_tell": 1}, "mean_difference": 0.055, "mean_absolute_difference_as_percent_of_the_mean_size": 20.4, "mean_absolute_difference_in_changes_between_members_as_percent_of_their_mean_size": null}}}, {"quantity": "the reaction energy, in eV", "methods_and_checks": ["Plane-wave PAW DFT on slabs in the DFT code, with no zero-point terms. A learned potential proposed the structures, r²SCAN+rVV10 converged them, and any other method is a single point on those. Where 17 saddles from the same search were set against experiments, mostly for small molecules on silicon and metals, r²SCAN+rVV10's energy from the gas was off by 0.38 eV on average (70% of their mean size), and too low in 16. Against seven measured activation energies of eliminations from silanes, halodisilanes and germanes in the gas, r²SCAN+rVV10 with zero-point terms was off by 0.18 eV on average (8%), and missed our mark on the changes between like reactions (0.28 eV off, or about 100% of their mean size). On those molecules ωB97M-V (7%) and CCSD(T) (5%) met our marks. The highest step of one atom's removal didn't predict the measured activation energies of eight whole etches of Si and SiO₂, and missed our mark. Three of those, all by halogens or their atoms, had a stage for which no path to a stable product was found, and the other five were off by 0.8 eV on average (about 80%). RPBE has no dispersion term, so can put a state that dispersion binds, as it does a large adsorbed molecule, far too high. The methods' agreement is therefore also counted without it. A value “on a cluster” is a hybrid's on the slab, corrected to the named method on a cluster that is cut from it, and so isn't independent of that hybrid's."], "members": [{"member": "Br₃", "note": "Its own record lists a doubt.", "r²SCAN+rVV10": 0.24, "CCSD(T) on a cluster": 0.54, "HSE06-D3(BJ)": 0.72, "rev-vdW-DF2": 0.38, "RPBE": -0.34, "ωB97M-V on a cluster": 0.47}, {"member": "Cl₃", "r²SCAN+rVV10": 0.24, "CCSD(T) on a cluster": 0.38, "HSE06-D3(BJ)": 0.63, "rev-vdW-DF2": 0.4, "RPBE": -0.23, "ωB97M-V": 0.35}, {"member": "H(OH)₂", "r²SCAN+rVV10": -0.28, "CCSD(T) on a cluster": -0.21, "HSE06-D3(BJ)": -0.02, "rev-vdW-DF2": -0.17, "RPBE": -0.53, "ωB97M-V": -0.24}, {"member": "H₂(OH)", "r²SCAN+rVV10": -0.28, "CCSD(T) on a cluster": -0.21, "HSE06-D3(BJ)": -0.02, "rev-vdW-DF2": -0.21, "RPBE": -0.49, "ωB97M-V": -0.27}, {"member": "H₂F", "r²SCAN+rVV10": -0.21, "CCSD(T) on a cluster": -0.15, "HSE06-D3(BJ)": 0.03, "rev-vdW-DF2": -0.14, "RPBE": -0.38, "ωB97M-V": -0.19}, {"member": "H₃", "r²SCAN+rVV10": -0.04, "CCSD(T) on a cluster": 0.06, "HSE06-D3(BJ)": 0.21, "rev-vdW-DF2": 0.0, "RPBE": -0.22, "ωB97M-V": -0.02}, {"member": "I₃", "r²SCAN+rVV10": 0.16, "CCSD(T) on a cluster": 0.6, "HSE06-D3(BJ)": 0.78, "rev-vdW-DF2": 0.31, "RPBE": -0.54, "ωB97M-V on a cluster": 0.5}], "agreement": {"margin": 0.03, "all methods but CCSD(T) on a cluster and RPBE and ωB97M-V on a cluster": {"on_each_member's_sign": {"agree": 3, "disagree": 1, "too_close_to_tell": 3}, "on_each_pair's_order": {"agree": 16, "disagree": 2, "too_close_to_tell": 3}}, "all methods": {"on_each_member's_sign": {"agree": 0, "disagree": 4, "too_close_to_tell": 3}, "on_each_pair's_order": {"agree": 10, "disagree": 8, "too_close_to_tell": 3}}, "HSE06-D3(BJ) against r²SCAN+rVV10": {"on_each_member's_sign": {"agree": 3, "disagree": 1, "too_close_to_tell": 3}, "on_each_pair's_order": {"agree": 17, "disagree": 2, "too_close_to_tell": 2}, "mean_difference": 0.357, "mean_absolute_difference_as_percent_of_the_mean_size": 172.4, "mean_absolute_difference_in_changes_between_members_as_percent_of_their_mean_size": 58.2}, "rev-vdW-DF2 against r²SCAN+rVV10": {"on_each_member's_sign": {"agree": 6, "disagree": 0, "too_close_to_tell": 1}, "on_each_pair's_order": {"agree": 18, "disagree": 0, "too_close_to_tell": 3}, "mean_difference": 0.106, "mean_absolute_difference_as_percent_of_the_mean_size": 51.0, "mean_absolute_difference_in_changes_between_members_as_percent_of_their_mean_size": 19.9}, "ωB97M-V against r²SCAN+rVV10": {"on_each_member's_sign": {"agree": 4, "disagree": 0, "too_close_to_tell": 1}, "on_each_pair's_order": {"agree": 9, "disagree": 0, "too_close_to_tell": 1}, "mean_difference": 0.04, "mean_absolute_difference_as_percent_of_the_mean_size": 19.0, "mean_absolute_difference_in_changes_between_members_as_percent_of_their_mean_size": 17.2}, "CCSD(T) on a cluster against r²SCAN+rVV10": {"on_each_member's_sign": {"agree": 6, "disagree": 1}, "on_each_pair's_order": {"agree": 17, "disagree": 2, "too_close_to_tell": 2}, "mean_difference": 0.169, "mean_absolute_difference_as_percent_of_the_mean_size": 81.4, "mean_absolute_difference_in_changes_between_members_as_percent_of_their_mean_size": 56.2}, "RPBE against r²SCAN+rVV10": {"on_each_member's_sign": {"agree": 4, "disagree": 3}, "on_each_pair's_order": {"agree": 13, "disagree": 4, "too_close_to_tell": 4}, "mean_difference": -0.366, "mean_absolute_difference_as_percent_of_the_mean_size": 176.6, "mean_absolute_difference_in_changes_between_members_as_percent_of_their_mean_size": 89.2}, "ωB97M-V on a cluster against r²SCAN+rVV10": {"on_each_member's_sign": {"agree": 2, "disagree": 0}, "on_each_pair's_order": {"agree": 0, "disagree": 0, "too_close_to_tell": 1}, "mean_difference": 0.285, "mean_absolute_difference_as_percent_of_the_mean_size": 142.5, "mean_absolute_difference_in_changes_between_members_as_percent_of_their_mean_size": 137.5}}}]}